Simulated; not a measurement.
{"material": "amorphous SiO₂/largely crystalline HfO₂ with an oxide layer of 50% Li and 50% Mg", "family": "dipole layers between amorphous silica and largely crystalline hafnia", "design": {"dopant": "Li", "codopant": "Mg", "share": 50}, "added_cations_1e14_per_cm2": {"Li": 3.63, "Mg": 3.63}, "method": "Learned potentials made this structure. NEP89 quenched the two films, and PET-MAD relaxed them, and then, with every mass set to 25 u, melted the middle of the stack at 5000 K, held it at 3200 K for 4.5 ps, cooled it to 1400 K in 9 ps and then to 100 K, and relaxed it. r²SCAN at 500 eV (PAW, Γ point, dipole correction) then relaxed it for up to 12 steps, towards 0.12 eV/Å. Atoms tagged 0 stayed where the potentials put them, and those tagged 2 moved as one body. The undoped stacks' and crystalline oxides' values were calculated beforehand in the DFT code, with the same PAW files. A threshold shift is the vacuum step of a blank, which is the same stack with a layer of HfO₂, less this stack's.", "check_against_measurements": "This method missed its check: for six elements, differences between mean shifts were 0.32 V off, where 0.25 was allowed and predicting no change gives 0.44. That supports a large change's direction, and not its size. The other quantities are unchecked. No measured shift was compared for Li.", "limits": "There is no silicon channel, gate metal or fixed charge, and the layer was put at the interface by hand. The potentials have no explicit long-range electrostatics. PET-MAD's energies favour large dipoles more than r²SCAN's do, so it probably exaggerates differences between layers. The slab's free faces can set its gap. The melt's height is fixed by an assumed volume for each oxide, which the added thickness mostly repeats.", "note": "This is one small glass. Its step scatters from glass to glass by 0.6 to 1.2 V, depending on the layer, so only the mean of many is a prediction. A state's shares are as the DFT code divides it among the atoms, and another division would give other shares.", "zero_of_the_shifts": "The blank only adds HfO₂ to HfO₂, which should shift nothing, yet its vacuum step lies 0.26 ± 0.05 V from that of the stack with no layer, for an unknown cause. So the zero of these shifts is unsure by about that much, and those from the blank were mostly more negative than the measured ones.", "threshold_shift_of_all_cells_V": {"mean": -0.678, "standard_error": 0.085, "cells": 128, "mean_from_the_stack_with_no_layer": -0.414}, "r2SCAN": {"vacuum_step_hafnia_less_silica_eV": -1.216, "slab_gap_eV": 3.851, "highest_filled_state_shares": {"Si": 0.04, "O": 0.94, "Hf": 0.0, "Mg": 0.0, "Li": 0.02}, "lowest_empty_state_shares": {"Si": 0.0, "O": 0.4, "Hf": 0.6, "Mg": 0.0, "Li": 0.0}, "threshold_shift_V": -0.759, "largest_force_left_eV_per_angstrom": 0.044, "dopants": {"Li": {"effective_coordination_number": 2.84, "oxygen_bond_angstrom": 1.959, "share_of_its_oxygens_on_Si": 0.69, "share_of_its_oxygens_on_Hf": 0.38}, "Mg": {"effective_coordination_number": 4.55, "oxygen_bond_angstrom": 2.036, "share_of_its_oxygens_on_Si": 0.71, "share_of_its_oxygens_on_Hf": 0.53}}, "Si_O_Si_bridges": 39, "oxygens_on_one_Si": 18, "O_O_bonds": 0}, "structure_from_the_learned_potentials": {"cell_angstrom": [10.5, 10.5, 28.0], "elements": "Si Si O O O Si O Si Si O O Si O O Si O O O O O O Si O O Si Si Si Si O O O Si O O O O Si O Si O O O O O Si O O O Si O O Si O Si O O Si O O O Si O Si O O O O O Si O Si O O O O Hf O Hf O Hf O O Hf O Hf Hf O O Hf O O O Hf O Hf O Hf O O O Hf O Hf O Hf Hf O Hf O O O O O O O O O O O O Hf O O O O Hf Hf O O Hf O O O Hf Hf Hf O Hf O O Hf O O O O Mg Li O O Mg Li Li Li Mg O Mg O O", "tags": "01101100010001111011011010111101100111011111110010010011101000001100010021211111222212222112121221111122111221211121212122121212122221222111221111111111111111", "positions_angstrom": [[5.265, 9.789, 6.428], [7.547, 5.712, 9.515], [7.383, 2.502, 17.199], [4.364, 3.748, 6.832], [8.732, 5.355, 10.579], [1.266, 2.921, 12.547], [2.082, 4.79, 7.483], [4.171, 7.804, 8.441], [0.012, 1.104, 7.154], [3.878, 9.67, 11.964], [4.382, 6.175, 8.16], [0.307, 8.926, 6.163], [2.952, 1.602, 7.638], [5.215, 8.54, 14.229], [8.67, 8.655, 11.613], [8.824, 10.251, 11.989], [7.437, 4.902, 12.919], [5.263, 8.869, 7.805], [1.764, 1.616, 11.79], [0.256, 7.48, 15.486], [6.665, 4.502, 8.953], [2.988, 9.355, 10.699], [1.805, 2.928, 9.375], [0.81, 10.486, 6.266], [1.569, 6.906, 14.753], [8.231, 9.89, 6.4], [0.824, 7.424, 11.808], [6.158, 4.992, 11.847], [0.277, 2.639, 13.794], [1.553, 8.669, 11.075], [0.596, 0.721, 8.653], [8.484, 0.37, 13.53], [7.291, 5.31, 16.947], [3.448, 6.298, 5.792], [4.139, 8.991, 5.502], [7.206, 8.249, 12.314], [4.354, 7.705, 15.338], [7.813, 2.154, 9.809], [2.056, 1.378, 8.971], [0.721, 6.238, 10.709], [8.929, 8.386, 10.031], [2.229, 5.48, 15.189], [6.438, 6.212, 10.7], [9.589, 10.34, 14.615], [10.282, 4.935, 10.497], [2.215, 0.627, 14.54], [1.498, 8.148, 5.372], [10.365, 4.466, 8.959], [6.804, 8.577, 13.92], [6.758, 9.815, 5.741], [2.825, 8.132, 7.582], [6.521, 3.016, 9.677], [8.307, 6.558, 8.252], [2.994, 7.885, 5.975], [3.925, 8.154, 9.987], [2.815, 0.155, 9.744], [3.484, 1.273, 15.28], [8.932, 0.849, 6.791], [1.543, 6.866, 13.128], [9.318, 9.075, 5.474], [3.603, 5.219, 7.052], [0.397, 2.699, 7.044], [4.455, 2.186, 7.439], [5.073, 0.924, 6.602], [5.962, 3.535, 11.159], [4.961, 6.228, 15.141], [5.297, 2.321, 8.838], [10.45, 8.149, 7.581], [1.056, 3.74, 8.153], [4.584, 1.417, 14.122], [9.045, 8.014, 8.411], [8.076, 9.159, 7.833], [2.242, 6.026, 22.568], [5.757, 3.868, 15.139], [9.237, 6.026, 22.565], [9.438, 8.902, 16.298], [5.835, 4.948, 18.994], [4.049, 6.48, 18.478], [0.492, 10.018, 16.881], [7.683, 0.768, 18.433], [9.231, 3.217, 22.624], [2.236, 0.776, 22.574], [0.488, 2.068, 22.202], [0.492, 0.814, 20.619], [9.204, 3.619, 17.182], [9.244, 9.905, 21.105], [9.242, 0.777, 22.576], [0.488, 3.54, 20.816], [3.99, 7.316, 22.201], [4.374, 8.1, 16.909], [3.202, 2.86, 15.745], [5.739, 8.466, 22.628], [7.523, 6.406, 18.605], [5.735, 0.775, 22.561], [3.837, 4.518, 14.324], [7.497, 0.809, 20.618], [2.24, 4.653, 21.097], [9.143, 4.934, 18.938], [2.152, 4.949, 19.0], [2.204, 2.169, 18.469], [5.753, 3.816, 17.267], [5.764, 10.38, 18.911], [9.235, 4.651, 21.099], [7.475, 6.062, 20.618], [0.484, 6.306, 18.515], [3.917, 0.852, 18.559], [0.352, 2.374, 16.709], [5.732, 4.656, 21.101], [2.242, 3.218, 22.625], [9.264, 7.436, 17.898], [2.24, 8.468, 22.626], [3.941, 4.922, 17.202], [2.239, 10.112, 18.935], [4.939, 2.443, 18.299], [7.494, 8.786, 20.816], [9.321, 2.123, 18.651], [5.735, 6.024, 22.579], [9.318, 10.16, 19.037], [3.977, 0.807, 20.613], [0.401, 4.912, 17.102], [5.74, 9.897, 21.097], [5.732, 3.216, 22.625], [2.149, 7.371, 18.142], [3.99, 8.782, 20.808], [7.776, 9.852, 16.975], [3.984, 2.066, 22.194], [2.097, 3.78, 17.259], [3.986, 3.53, 20.8], [8.73, 4.267, 15.204], [7.489, 7.315, 22.202], [0.492, 8.786, 20.806], [0.494, 6.063, 20.614], [7.482, 3.536, 20.806], [0.478, 0.921, 18.45], [0.492, 7.32, 22.196], [2.241, 9.904, 21.099], [3.994, 6.059, 20.617], [7.124, 5.426, 14.865], [3.713, 0.312, 16.598], [7.625, 7.534, 14.871], [7.485, 2.07, 22.197], [9.244, 8.466, 22.628], [2.57, 3.785, 13.002], [8.091, 1.891, 13.418], [5.876, 7.453, 18.712], [0.475, 1.191, 15.073], [6.304, 2.057, 14.168], [9.841, 7.836, 12.349], [4.875, 5.355, 12.737], [9.077, 3.537, 13.375], [9.013, 1.084, 10.461], [5.955, 8.995, 17.607], [5.173, 8.052, 11.572], [3.217, 0.77, 12.782], [0.089, 3.85, 11.672], [2.392, 9.074, 17.045], [7.139, 10.129, 14.073], [2.756, 8.024, 15.085]]}, "structure_after_r2SCAN": {"cell_angstrom": [10.5, 10.5, 28.0], "elements": "Si Si O O O Si O Si Si O O Si O O Si O O O O O O Si O O Si Si Si Si O O O Si O O O O Si O Si O O O O O Si O O O Si O O Si O Si O O Si O O O Si O Si O O O O O Si O Si O O O O Hf O Hf O Hf O O Hf O Hf Hf O O Hf O O O Hf O Hf O Hf O O O Hf O Hf O Hf Hf O Hf O O O O O O O O O O O O Hf O O O O Hf Hf O O Hf O O O Hf Hf Hf O Hf O O Hf O O O O Mg Li O O Mg Li Li Li Mg O Mg O O", "tags": "01101100010001111011011010111101100111011111110010010011101000001100010021211111222212222112121221111122111221211121212122121212122221222111221111111111111111", "positions_angstrom": [[5.265, 9.789, 6.428], [7.571, 5.709, 9.488], [7.592, 2.929, 17.173], [4.364, 3.748, 6.832], [8.752, 5.351, 10.558], [1.422, 3.119, 12.564], [2.082, 4.79, 7.483], [4.171, 7.804, 8.441], [0.012, 1.104, 7.154], [3.918, 9.734, 11.961], [4.382, 6.175, 8.16], [0.307, 8.926, 6.163], [2.952, 1.602, 7.638], [5.357, 8.932, 14.184], [8.746, 8.79, 11.567], [9.007, 10.383, 11.903], [7.496, 5.09, 12.869], [5.263, 8.869, 7.805], [1.917, 1.798, 11.835], [0.436, 7.812, 15.476], [6.665, 4.502, 8.953], [3.021, 9.404, 10.706], [1.8, 2.926, 9.368], [0.81, 10.486, 6.266], [1.711, 7.181, 14.721], [8.231, 9.89, 6.4], [0.843, 7.519, 11.788], [6.224, 5.115, 11.798], [0.448, 2.888, 13.827], [1.567, 8.763, 11.058], [0.596, 0.721, 8.653], [8.699, 0.607, 13.406], [7.504, 5.721, 16.864], [3.448, 6.298, 5.792], [4.139, 8.991, 5.502], [7.256, 8.478, 12.245], [4.505, 8.021, 15.228], [7.798, 2.151, 9.794], [2.056, 1.378, 8.971], [0.712, 6.346, 10.673], [8.987, 8.428, 10.009], [2.386, 5.764, 15.188], [6.498, 6.305, 10.627], [9.8, 10.623, 14.512], [10.318, 5.01, 10.473], [2.436, 0.905, 14.587], [1.498, 8.148, 5.372], [10.365, 4.466, 8.959], [6.932, 8.883, 13.847], [6.758, 9.815, 5.741], [2.825, 8.132, 7.582], [6.517, 3.03, 9.686], [8.307, 6.558, 8.252], [2.994, 7.885, 5.975], [3.929, 8.186, 9.984], [2.841, 0.203, 9.761], [3.723, 1.624, 15.227], [8.932, 0.849, 6.791], [1.597, 7.01, 13.105], [9.318, 9.075, 5.474], [3.603, 5.219, 7.052], [0.397, 2.699, 7.044], [4.455, 2.186, 7.439], [5.073, 0.924, 6.602], [6.024, 3.619, 11.178], [5.118, 6.562, 14.959], [5.297, 2.321, 8.838], [10.45, 8.149, 7.581], [1.056, 3.74, 8.153], [4.755, 1.75, 14.006], [9.045, 8.014, 8.411], [8.076, 9.159, 7.833], [2.471, 6.525, 22.5], [5.942, 4.213, 15.1], [9.467, 6.525, 22.497], [9.651, 9.308, 16.254], [6.055, 5.419, 18.923], [4.258, 6.912, 18.395], [0.696, 10.454, 16.796], [7.896, 1.208, 18.364], [9.46, 3.716, 22.556], [2.466, 1.275, 22.506], [0.718, 2.567, 22.134], [0.722, 1.313, 20.551], [9.421, 4.044, 17.141], [9.473, 10.404, 21.037], [9.472, 1.276, 22.508], [0.717, 4.04, 20.748], [4.219, 7.815, 22.133], [4.545, 8.435, 16.791], [3.434, 3.201, 15.708], [5.968, 8.965, 22.56], [7.716, 6.853, 18.522], [5.964, 1.275, 22.493], [3.986, 4.801, 14.271], [7.726, 1.308, 20.55], [2.47, 5.153, 21.029], [9.355, 5.399, 18.879], [2.385, 5.412, 18.92], [2.431, 2.617, 18.396], [5.966, 4.237, 17.217], [5.99, 10.833, 18.844], [9.464, 5.15, 21.031], [7.705, 6.561, 20.551], [0.69, 6.753, 18.442], [4.141, 1.311, 18.498], [0.564, 2.781, 16.667], [5.962, 5.155, 21.033], [2.471, 3.717, 22.557], [9.473, 7.878, 17.85], [2.469, 8.967, 22.559], [4.165, 5.355, 17.118], [2.459, 10.576, 18.858], [5.134, 2.921, 18.297], [7.723, 9.286, 20.748], [9.54, 2.583, 18.609], [5.964, 6.523, 22.511], [9.548, 10.622, 18.965], [4.207, 1.306, 20.545], [0.602, 5.329, 17.063], [5.97, 10.396, 21.03], [5.961, 3.715, 22.557], [2.346, 7.823, 18.068], [4.22, 9.282, 20.74], [8.007, 10.295, 16.895], [4.214, 2.566, 22.127], [2.315, 4.224, 17.184], [4.216, 4.029, 20.732], [8.928, 4.597, 15.124], [7.718, 7.814, 22.135], [0.722, 9.286, 20.738], [0.723, 6.562, 20.546], [7.711, 4.035, 20.738], [0.7, 1.381, 18.385], [0.722, 7.819, 22.129], [2.47, 10.403, 21.031], [4.223, 6.558, 20.549], [7.323, 5.745, 14.788], [4.036, 0.697, 16.553], [7.754, 7.848, 14.794], [7.714, 2.569, 22.129], [9.474, 8.965, 22.56], [2.687, 4.043, 12.983], [8.312, 2.125, 13.224], [6.09, 7.919, 18.608], [0.678, 1.466, 15.098], [6.483, 2.397, 13.873], [9.863, 7.926, 12.34], [4.93, 5.55, 12.622], [9.266, 3.778, 13.338], [9.125, 1.208, 10.391], [6.118, 9.461, 17.481], [5.239, 8.153, 11.556], [3.363, 0.896, 12.774], [0.2, 3.983, 11.667], [2.615, 9.512, 16.961], [7.34, 10.416, 13.964], [2.911, 8.304, 14.948]]}, "run_times": ["melt and quench of 2 cells with the learned potential PET-MAD, 64 runs (158 atoms): 2,810 to 4,881 s each on 4 vCPUs (AMD EPYC, Intel Xeon).", "r²SCAN relaxation, 128 runs (158 atoms): 86 to 916 s each on 16 vCPUs (AMD EPYC, Intel Xeon).", "HSE06 single point, 4 runs (158 atoms): 367 to 1,049 s each on 16 vCPUs (AMD EPYC, Intel Xeon)."]}